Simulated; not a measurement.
{"material": "ZrO2 with Sn on 18.8% of the cation sites, stress-free", "wanted": "its permittivity, stiffness and piezoelectric constants", "series": ["ZrO2 with 6 X on cation sites, in a cell of 32 formula units, stress-free: the element X changes", "Fluorite oxides with 6 Sn on cation sites, in a cell of 32 formula units, stress-free: the host changes", "ZrO2 with n Sn on cation sites, in a cell of 32 formula units, stress-free: the number n changes"], "method": "Plane-wave PAW DFT in our DFT code, at 0 K, in a neutral periodic cell of 32 formula units, Zr26Sn6O64, with a smooth cutoff centred at 570 eV (510 in HSE06). Structures were searched with the learned potential PET-MAD, and relaxed on the forces of r²SCAN+rVV10. The cations are in one fixed quasi-random arrangement. The search for the tetragonal phase leans against forms in which Hf and Zr lose their eighth bond, so such a form can lie lower. The cell's edges are relaxed and its angles held, but for the monoclinic one. Values in r²SCAN, PBEsol, LDA and HSE06 are each relaxed again in that functional, on its own lattice. Gaps are between the last filled and the first empty level on four k-points that include Γ, after a search for lower electronic states. Optical permittivities and Born charges are by perturbation theory, on k-points that our DFT code refines. The ions' harmonic response, the stiffness and the Berry phases are by finite differences on the k-point (¼, ¼, ¼), and in HSE06 on those four points.", "definitions": "Permittivities are relative and at fixed strain, stiffnesses are at fixed field, and piezoelectric constants are the proper ones. All are those of one domain, with no part from moving walls, hopping defects or a change of phase. Axes 1, 2 and 3 are x, y and z, which lie along or near each cell's a, b and c. In the polar phase a is the long axis, and c points along the polarisation as counted from the fluorite structure. The tetragonal phase has a cell like the fluorite's, and its fourfold axis is that of its largest shift, which is usually a. d33f is along c, with the plane across it clamped. A mean is a third of the trace. The effective polar frequency is that at which one vibration with all the Born charges' strength would give the ions' part of the permittivity. The shifts are means along axis 3, for a field or a strain along it, and linearity is tested only there. Coordinations are Hoppe's effective ones.", "known_errors": ["Mean errors of r²SCAN+rVV10 against measurements at room temperature, with marks that were set beforehand: monoclinic and polar fluorites' static permittivity, 17% on 4 values (mark 25%); bulk yttria-stabilised zirconia's static permittivity, 21% on 4 values (mark 20%) and 44% on 1 change with doping, which misses; doped tetragonal and cubic films' static permittivity, 41% on 6 values (mark 25%), which misses; yttria-stabilised zirconia's optical permittivity, 9% on 1 value (mark 10%).", "For HfO2 and its alloys alone, the sizes were off by these amounts: static permittivity −31 to +145% (8 values).", "For ZrO2 and its alloys alone, the sizes were off by these amounts: static permittivity −11 to +27% (6 values); optical permittivity +9% (1 value).", "Laboratories differ by up to about half on these permittivities. Stiffnesses, piezoelectric constants, strained films and uncompensated vacancies weren't checked against measurements.", "Against denser k-meshes, in one or two doped cells, the semilocal permittivities, stiffnesses and e33 moved by 0.2% at most, and the shears' e by under 2%, but the one k-point splits tetragonal HfO2's two equal principal values by up to 6%.", "In 16 polar cells VASP, along our DFT code's patterns of shifts, differed on average by 2.9% in the ions' part of ε33, 3.7% in e33 and 0.6% in C33.", "In 3 doped hafnias, the standard deviation between two or three quasi-random arrangements was 0 to 2% in the monoclinic phase's mean static permittivity, 1 to 5% in the polar one's, 18 to 39% in the tetragonal one's and 7 to 43% in e33.", "In 5 doped zirconias, the standard deviation between two or three quasi-random arrangements was 0 to 1% in the monoclinic phase's mean static permittivity, 1 to 10% in the polar one's, 2 to 7% in the tetragonal one's and 3 to 32% in e33."], "doubts": ["Some of these results are doubtful; see the notes after them."], "phases": {"polar orthorhombic (Pca2₁)": {"mean_static_permittivity": {"r²SCAN+rVV10": 25.0, "r²SCAN": 25.3, "PBEsol": 26.4, "LDA": 24.6, "HSE06": 24.9}, "static_permittivity_11_22_33": {"r²SCAN+rVV10": [19.5, 25.9, 29.5], "r²SCAN": [19.3, 26.6, 30.1], "PBEsol": [20.9, 27.9, 30.5], "LDA": [20.1, 25.8, 27.8], "HSE06": [18.5, 26.3, 29.9]}, "mean_optical_permittivity": {"r²SCAN+rVV10": 4.94, "r²SCAN": 4.89, "PBEsol": 5.43, "LDA": 5.42, "HSE06": 4.54}, "e33_C_per_m2": {"r²SCAN+rVV10": -2.83, "r²SCAN": -2.44, "PBEsol": -2.65, "LDA": -2.64, "HSE06": -2.52}, "e31_C_per_m2": {"r²SCAN+rVV10": -3.97, "r²SCAN": -3.95, "PBEsol": -3.69, "LDA": -2.91, "HSE06": -4.31}, "e32_C_per_m2": {"r²SCAN+rVV10": -2.6, "r²SCAN": -2.42, "PBEsol": -2.44, "LDA": -2.22, "HSE06": -2.42}, "e15_C_per_m2": {"r²SCAN+rVV10": -0.57, "r²SCAN": -0.6, "PBEsol": -0.54, "LDA": -0.4, "HSE06": -0.7}, "e24_C_per_m2": {"r²SCAN+rVV10": 0.38, "r²SCAN": 0.46, "PBEsol": 0.41, "LDA": 0.45, "HSE06": 0.36}, "d33_pm_per_V": {"r²SCAN+rVV10": -6.6, "r²SCAN": -5.3, "PBEsol": -5.8, "LDA": -5.5, "HSE06": -7.2}, "d31_pm_per_V": {"r²SCAN+rVV10": -17.2, "r²SCAN": -20.5, "PBEsol": -14.9, "LDA": -7.9, "HSE06": -31.5}, "d32_pm_per_V": {"r²SCAN+rVV10": -1.6, "r²SCAN": -1.0, "PBEsol": -1.6, "LDA": -1.8, "HSE06": 0.5}, "d15_pm_per_V": {"r²SCAN+rVV10": -9.7, "r²SCAN": -12.4, "PBEsol": -9.5, "LDA": -5.6, "HSE06": -19.0}, "d24_pm_per_V": {"r²SCAN+rVV10": 4.2, "r²SCAN": 5.6, "PBEsol": 5.0, "LDA": 5.2, "HSE06": 4.2}, "d33f_pm_per_V": {"r²SCAN+rVV10": -8.47, "r²SCAN": -7.14, "PBEsol": -8.14, "LDA": -7.68, "HSE06": -7.38}, "C11_C22_C33_GPa": {"r²SCAN+rVV10": [218, 358, 338], "r²SCAN": [185, 355, 343], "PBEsol": [228, 347, 329], "LDA": [301, 372, 348], "HSE06": [138, 358, 341]}, "C23_C13_C12_GPa": {"r²SCAN+rVV10": [102, 29, 81], "r²SCAN": [108, 25, 72], "PBEsol": [104, 42, 89], "LDA": [115, 72, 122], "HSE06": [109, 4, 58]}, "C44_C55_C66_GPa": {"r²SCAN+rVV10": [83, 62, 111], "r²SCAN": [83, 50, 102], "PBEsol": [77, 60, 105], "LDA": [84, 74, 120], "HSE06": [86, 38, 98]}, "Hill_bulk_and_shear_moduli_GPa": {"r²SCAN+rVV10": [142, 94], "r²SCAN": [134, 86], "PBEsol": [147, 89], "LDA": [180, 100], "HSE06": [114, 80]}, "gap_eV": {"r²SCAN+rVV10": 4.08, "r²SCAN": 4.14, "PBEsol": 3.35, "LDA": 3.4, "HSE06": 5.36}, "lattice_constants_A": {"r²SCAN+rVV10": [5.304, 5.045, 5.091], "r²SCAN": [5.346, 5.055, 5.11], "PBEsol": [5.29, 5.042, 5.083], "LDA": [5.228, 5.008, 5.038], "HSE06": [5.358, 5.037, 5.102]}, "what_explains_them_in_r²SCAN+rVV10": {"volume_per_cation_site_A3": 34.06, "density_g_per_cm3": 6.259, "by_element": {"Sn": {"coordination": 6.1, "bond_A": 2.097, "bader_charge_e": 2.59, "mean_born_charge_e": 4.54, "shift_against_O_pm_per_MV_per_cm": 1.08, "shift_against_O_pm_per_percent_of_strain": -2.42}, "Zr": {"coordination": 6.6, "bond_A": 2.142, "bader_charge_e": 2.69, "mean_born_charge_e": 5.33, "shift_against_O_pm_per_MV_per_cm": 1.05, "shift_against_O_pm_per_percent_of_strain": -1.64}, "O": {"coordination": 3.3, "bond_A": 2.133, "bader_charge_e": -1.34, "mean_born_charge_e": -2.59}}, "largest_shear_stress_that_the_held_shape_leaves_GPa": 0.7, "anions'_mean_polar_shift_A": 0.246, "effective_polar_frequency_per_cm": 294, "ions'_part_of_the_permittivity_33": {"linear": 24.6, "between fields of ±1 MV/cm": 24.7}, "with_the_ions_clamped": {"e33_C_per_m2": 0.57, "C33_GPa": 424}, "ions'_part_of_e33_C_per_m2": {"linear": -3.4, "between strains of ±0.5%": -3.4}}}, "tetragonal (P4₂/nmc)": {"mean_static_permittivity": {"r²SCAN+rVV10": 53.8, "r²SCAN": 56.8, "PBEsol": 66.1, "LDA": 50.8, "HSE06": 60.3}, "static_permittivity's_principal_values": {"r²SCAN+rVV10": [18.6, 70.2, 72.6], "r²SCAN": [18.3, 70.4, 81.6], "PBEsol": [20.4, 83.4, 94.4], "LDA": [24.0, 56.2, 72.3], "HSE06": [18.1, 70.9, 91.8]}, "mean_optical_permittivity": {"r²SCAN+rVV10": 4.95, "r²SCAN": 4.92, "PBEsol": 5.45, "LDA": 5.46, "HSE06": 4.59}, "Hill_bulk_and_shear_moduli_GPa": {"r²SCAN+rVV10": [167, 51]}, "gap_eV": {"r²SCAN+rVV10": 4.3, "r²SCAN": 4.28, "PBEsol": 3.59, "LDA": 3.61, "HSE06": 5.41}, "lattice_constants_A": {"r²SCAN+rVV10": [5.256, 5.086, 5.088], "r²SCAN": [5.288, 5.098, 5.1], "PBEsol": [5.237, 5.079, 5.081], "LDA": [5.163, 5.04, 5.039], "HSE06": [5.278, 5.083, 5.083]}, "share_of_Hf_and_Zr_with_eight_bonds_of_those_that_vacancies_allow": {"r²SCAN+rVV10": 0.92, "r²SCAN": 0.69, "PBEsol": 0.92, "LDA": 1.0, "HSE06": 0.69}, "what_explains_them_in_r²SCAN+rVV10": {"volume_per_cation_site_A3": 34.01, "density_g_per_cm3": 6.269, "by_element": {"Sn": {"coordination": 5.5, "bond_A": 2.055, "bader_charge_e": 2.59, "mean_born_charge_e": 4.43, "shift_against_O_pm_per_MV_per_cm": 2.54}, "Zr": {"coordination": 6.4, "bond_A": 2.143, "bader_charge_e": 2.7, "mean_born_charge_e": 5.38, "shift_against_O_pm_per_MV_per_cm": 3.63}, "O": {"coordination": 3.1, "bond_A": 2.126, "bader_charge_e": -1.34, "mean_born_charge_e": -2.6}}, "largest_shear_stress_that_the_held_shape_leaves_GPa": 0.5, "anions'_mean_tetragonal_shift_along_a_b_c_A": [0.32, 0.03, 0.01], "effective_polar_frequency_per_cm": 188, "ions'_part_of_the_permittivity_33": {"linear": 67.4, "between fields of ±1 MV/cm": 78.4}}}, "monoclinic (P2₁/c)": {"mean_static_permittivity": {"r²SCAN+rVV10": 19.7, "r²SCAN": 20.1, "PBEsol": 20.7, "LDA": 19.4, "HSE06": 19.5}, "static_permittivity's_principal_values": {"r²SCAN+rVV10": [15.7, 20.0, 23.5], "r²SCAN": [15.9, 20.5, 23.8], "PBEsol": [16.6, 21.0, 24.5], "LDA": [15.8, 19.7, 22.6], "HSE06": [15.7, 19.9, 22.8]}, "mean_optical_permittivity": {"r²SCAN+rVV10": 4.77, "r²SCAN": 4.75, "PBEsol": 5.24, "LDA": 5.22, "HSE06": 4.44}, "Hill_bulk_and_shear_moduli_GPa": {"r²SCAN+rVV10": [204, 77]}, "gap_eV": {"r²SCAN+rVV10": 3.97, "r²SCAN": 3.99, "PBEsol": 3.2, "LDA": 3.25, "HSE06": 5.13}, "lattice_constants_A": {"r²SCAN+rVV10": [5.374, 5.145, 5.151], "r²SCAN": [5.397, 5.159, 5.153], "PBEsol": [5.341, 5.135, 5.172], "LDA": [5.271, 5.089, 5.152], "HSE06": [5.384, 5.149, 5.132]}, "what_explains_them_in_r²SCAN+rVV10": {"angles_deg": [90.0, 90.0, 98.2], "volume_per_cation_site_A3": 35.24, "density_g_per_cm3": 6.049, "by_element": {"Sn": {"coordination": 6.0, "bond_A": 2.087, "bader_charge_e": 2.6, "mean_born_charge_e": 4.52, "shift_against_O_pm_per_MV_per_cm": 0.67}, "Zr": {"coordination": 6.5, "bond_A": 2.135, "bader_charge_e": 2.69, "mean_born_charge_e": 5.27, "shift_against_O_pm_per_MV_per_cm": 0.61}, "O": {"coordination": 3.3, "bond_A": 2.129, "bader_charge_e": -1.34, "mean_born_charge_e": -2.56}}, "largest_shear_stress_that_the_held_shape_leaves_GPa": 0.6, "effective_polar_frequency_per_cm": 335, "ions'_part_of_the_permittivity_33": {"linear": 15.2, "between fields of ±1 MV/cm": 15.3}}}}, "changes": {"from": "ZrO2, stress-free", "the polar phase's mean static permittivity": {"r²SCAN+rVV10": 0.0, "r²SCAN": -0.5, "PBEsol": 0.0, "LDA": 0.1, "HSE06": 0.1, "methods_agree_on_the_sign": "too close to tell"}, "the polar phase's e33, in C/m²": {"r²SCAN+rVV10": -1.17, "r²SCAN": -0.96, "PBEsol": -1.09, "LDA": -0.86, "HSE06": -1.11, "methods_agree_on_the_sign": "yes"}, "the polar phase's d33 with its plane clamped, in pm/V": {"r²SCAN+rVV10": -4.04, "r²SCAN": -3.24, "PBEsol": -3.85, "LDA": -2.92, "HSE06": -3.82, "methods_agree_on_the_sign": "yes"}, "the tetragonal phase's mean static permittivity": {"r²SCAN+rVV10": 5.1, "r²SCAN": 0.0, "PBEsol": 14.6, "LDA": 10.6, "HSE06": 8.0, "methods_agree_on_the_sign": "too close to tell"}, "the monoclinic phase's mean static permittivity": {"r²SCAN+rVV10": -0.1, "r²SCAN": 0.0, "PBEsol": 0.1, "LDA": -0.1, "HSE06": 0.3, "methods_agree_on_the_sign": "too close to tell"}}, "r²SCAN+rVV10_structure_of_the_polar_phase": {"cell_A": [[10.608, 0.0, 0.0], [0.0, 10.091, 0.0], [0.0, 0.0, 10.182]], "fractional_positions": {"Sn": "0.9773 0.9937 0.9953; 0.7742 0.4948 0.7425; 0.5210 0.7487 0.7398; 0.4768 0.4946 0.4907; 0.5180 0.2565 0.2494; 0.2725 0.4986 0.7433", "Zr": "0.9849 0.9926 0.5029; 0.0141 0.7579 0.7512; 0.0167 0.7604 0.2503; 0.9826 0.4897 0.0023; 0.9903 0.4940 0.4989; 0.0151 0.2583 0.7524; 0.0137 0.2556 0.2520; 0.7612 0.9905 0.7500; 0.7647 0.9937 0.2492; 0.7325 0.7536 0.9994; 0.7377 0.7576 0.4957; 0.7664 0.4918 0.2535; 0.7311 0.2594 0.0026; 0.7368 0.2589 0.5046; 0.4840 0.9889 0.9996; 0.4861 0.9936 0.5023; 0.5164 0.7599 0.2504; 0.4817 0.4913 0.0045; 0.5152 0.2587 0.7539; 0.2648 0.9916 0.7562; 0.2654 0.9935 0.2495; 0.2348 0.7557 0.0025; 0.2341 0.7633 0.5015; 0.2607 0.4913 0.2508; 0.2324 0.2558 0.0007; 0.2368 0.2555 0.5021", "O": "0.8588 0.8582 0.8746; 0.8860 0.8556 0.6242; 0.8649 0.8574 0.3730; 0.8894 0.8590 0.1230; 0.9302 0.5926 0.8232; 0.8200 0.5920 0.5682; 0.9338 0.5918 0.3224; 0.8141 0.5896 0.0746; 0.8539 0.3597 0.8734; 0.8936 0.3600 0.6240; 0.8639 0.3571 0.3764; 0.8843 0.3548 0.1256; 0.9302 0.0920 0.8221; 0.8179 0.0914 0.5759; 0.9302 0.0920 0.3264; 0.8176 0.0921 0.0729; 0.6062 0.8817 0.8708; 0.6360 0.8868 0.6228; 0.6154 0.8959 0.3738; 0.6386 0.8908 0.1226; 0.6808 0.6500 0.8200; 0.5691 0.6521 0.5653; 0.6837 0.6595 0.3201; 0.5656 0.6576 0.0724; 0.6014 0.3818 0.8880; 0.6481 0.3862 0.6404; 0.6094 0.3922 0.3858; 0.6328 0.3917 0.1347; 0.6786 0.1501 0.8304; 0.5706 0.1567 0.5772; 0.6827 0.1617 0.3239; 0.5681 0.1529 0.0790; 0.3545 0.8625 0.8820; 0.3891 0.8548 0.6320; 0.3650 0.8607 0.3783; 0.3887 0.8560 0.1277; 0.4298 0.5966 0.8236; 0.3185 0.5947 0.5683; 0.4318 0.5929 0.3173; 0.3139 0.5875 0.0747; 0.3533 0.3650 0.8747; 0.3935 0.3621 0.6246; 0.3603 0.3615 0.3776; 0.3860 0.3515 0.1290; 0.4299 0.0948 0.8272; 0.3196 0.0906 0.5766; 0.4312 0.0972 0.3271; 0.3174 0.0896 0.0732; 0.1069 0.8911 0.8823; 0.1359 0.8952 0.6293; 0.1141 0.8947 0.3786; 0.1422 0.8851 0.1311; 0.1795 0.6553 0.8213; 0.0687 0.6607 0.5733; 0.1818 0.6582 0.3264; 0.0658 0.6542 0.0749; 0.1028 0.3850 0.8821; 0.1436 0.3949 0.6316; 0.1133 0.3907 0.3775; 0.1341 0.3877 0.1280; 0.1804 0.1567 0.8241; 0.0682 0.1609 0.5722; 0.1817 0.1582 0.3249; 0.0678 0.1499 0.0759"}}, "notes_on_the_results": {"doubts": ["The polar phase's softest strain has a modulus of 60 GPa in r²SCAN+rVV10, 49 GPa in r²SCAN, 58 GPa in PBEsol, 73 GPa in LDA and 37 GPa in HSE06, so the constants d that involve it are uncertain.", "In r²SCAN and HSE06 the tetragonal cell has distorted with the cell's own period, and only 69% of the Hf and Zr that could have eight bonds keep them. That can halve its permittivity. The other methods are in a less distorted form."]}, "run_times": ["one phase's search with PET-MAD, and its r²SCAN+rVV10 relaxations in our DFT code, 6 runs (96 atoms): 199 to 426 s each on 8 vCPUs (AMD EPYC).", "r²SCAN+rVV10 relaxations and responses to fields and strains, for 3 phases, in our DFT code (96 atoms): 5,696 s on 16 vCPUs (Intel Xeon).", "the phases relaxed again in r²SCAN, in our DFT code, with steps from PET-MAD (96 atoms): 256 s on 8 vCPUs (AMD EPYC).", "r²SCAN relaxations and responses to fields and strains, for 3 phases, in our DFT code (96 atoms): 1,797 s on 16 vCPUs (AMD EPYC).", "the phases relaxed again in PBEsol, in our DFT code, with steps from PET-MAD (96 atoms): 159 s on 8 vCPUs (AMD EPYC).", "PBEsol relaxations and responses to fields and strains, for 3 phases, in our DFT code (96 atoms): 1,435 s on 16 vCPUs (AMD EPYC).", "the phases relaxed again in LDA, in our DFT code, with steps from PET-MAD (96 atoms): 219 s on 8 vCPUs (AMD EPYC).", "LDA relaxations and responses to fields and strains, for 3 phases, in our DFT code (96 atoms): 1,531 s on 16 vCPUs (AMD EPYC).", "HSE06 relaxations and responses to fields and strains, for 3 phases, in our DFT code (96 atoms): 393 s on one H200."]}